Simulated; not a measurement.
{"formula": "Cs6Mn3Cl14", "space_group": "P3", "property": "magnetic ordering temperature, exchange couplings and magnons", "method": {"name": "r²SCAN+U+rVV10 (U = 1.7 eV on Mn) fit to collinear orders' energies, with a classical Monte Carlo", "program": "The DFT code and UppASD 6.0.2", "known_error": "On oxides and fluorides with a U it was mostly too low, and came within a quarter of the measured ordering temperature for 7 of 9 in our first test but only 1 of 11 in a second, where it gave 0.1 to 2 times the measured one, and it was far too high for a ferromagnetic iodide."}, "notes": ["These values belong to the calculated collinear order, which may well not be the real one, and another order would have others.", "The couplings are from the energies of collinear orders, with the relaxed crystal held. 15 runs were made, in cells of up to 46 atoms. The k-meshes have 18 to 36 points.", "The model leaves out anisotropy, which can hold a collinear order against a small gain.", "The Curie–Weiss temperature is much rougher than an ordering temperature, and can have the wrong sign where couplings compete.", "A coupling's neighbours are the number of such pairs that an atom of its first site has, on average.", "With a U the couplings and magnons may still be too strong. Classical spins order too low, which can hide that in the temperature.", "An element's sites are numbered as they come in the structure.", "The remaining notes are on the crystal's structure and ground state.", "In our tests on five chlorides and bromides, the gap in r²SCAN with a U was up to 1.5 eV too narrow.", "r²SCAN+U+rVV10 can choose the wrong magnetic order, or give one to a crystal that really has none."], "caution": "Some of these results are doubtful; see the notes after them.", "values": {"curie_temperature_K": null, "mean_field_temperature_K": null, "curie_weiss_temperature_K": -0.48, "model_keeps_the_order": false, "magnon_bandwidth_meV": null, "mean_spins_with_what_they_induce_μB": {"Mn1": 5.0, "Mn2": 5.0, "Mn3": 3.0}, "chief_couplings": [{"pair": "Mn1–Mn1", "distance_Å": 6.23, "neighbours": 2, "J_meV": -0.33}, {"pair": "Mn2–Mn2", "distance_Å": 6.23, "neighbours": 2, "J_meV": -0.35}, {"pair": "Mn3–Mn3", "distance_Å": 6.23, "neighbours": 2, "J_meV": -0.11}, {"pair": "Mn2–Mn3", "distance_Å": 7.14, "neighbours": 3, "J_meV": 0.06}, {"pair": "Mn2–Mn3", "distance_Å": 8.71, "neighbours": 3, "J_meV": 0.06}, {"pair": "Mn1–Mn3", "distance_Å": 7.29, "neighbours": 3, "J_meV": 0.14}, {"pair": "Mn1–Mn3", "distance_Å": 8.3, "neighbours": 3, "J_meV": 0.09}, {"pair": "Mn1–Mn2", "distance_Å": 7.65, "neighbours": 3, "J_meV": -0.01}, {"pair": "Mn1–Mn2", "distance_Å": 7.77, "neighbours": 3, "J_meV": -0.01}]}, "structure": {"cell": {"a": 12.214, "c": 6.226}, "sites": [["Cs", "3d", 0.0421, 0.4642, 0], ["Cs", "3d", 0.2904, 0.2086, 0.474], ["Mn", "1a", 0, 0, 0.0313], ["Mn", "1b", "1/3", "2/3", 0.5552], ["Mn", "1c", "2/3", "1/3", 0.7348], ["Cl", "1a", 0, 0, 0.6533], ["Cl", "1b", "1/3", "2/3", 0.1764], ["Cl", "3d", 0.0586, 0.2065, 0.1479], ["Cl", "3d", 0.1896, 0.7316, 0.6678], ["Cl", "3d", 0.4908, 0.2728, 0.9465], ["Cl", "3d", 0.5497, 0.1577, 0.5233]], "relaxed_in": "r²SCAN+U+rVV10 (U = 1.7 eV on Mn)", "starting_structure": "a calculated one from the Alexandria database"}, "ground_state": {"method": "r²SCAN+U+rVV10", "program": "dft", "energy_above_hull_meV_per_atom": 73, "magnetic_order": "ferromagnetic", "kind_of_order_is_decided_in_this_method": false}, "notes_on_the_results": {"notes": ["They are fitted to E = −Σ J e·e over pairs of unit vectors, so a positive J favours parallel spins. There are 9 couplings, out to 8.7 Å, which take in those of longer bonds. The fit misses the energies by 0.00 meV per spin, where those energies span 0.95 meV per spin. One of the orders lies 0.25 meV per spin below the calculated order.", "All of one atom's couplings add up to: Mn1 −0.01, Mn2 −0.41, Mn3 +0.84 meV.", "Cooled in UppASD, the model ends in a spiral with a period of about 15 Å, 0.26 meV per spin below this order. That gain is 79.3% of the cooled state's energy. In that state the Mn2–Mn2 pairs at 6.23 Å that are parallel in this order have a mean cosine of −0.90, and the Mn1–Mn1 pairs at 6.23 Å that are parallel in this order have a mean cosine of −0.87.", "In a classical Monte Carlo (UppASD) the cooled state orders at 1.0 K, against 2.7 K in mean field. Since that state isn't the collinear order that was calculated, neither of its temperatures is given as a value.", "With the same couplings, quantum spins that all had one S would have mean-field and Curie–Weiss temperatures (S + 1)/S times as large as these classical ones. But the model's moments differ in size, and if the real spins do too, no such factor holds.", "The remaining notes are on the crystal's structure and ground state.", "The crystal's relaxation moved far from the starting structure.", "The magnetic order is undecided, since the lowest states are too close to rank with confidence."]}, "run_times": {"this_property": ["r²SCAN+U+rVV10 single point, 15 runs (spin-polarised): from 29 s (23 atoms, 36 k-points) to 99 s (46 atoms, 18 k-points) on 16 vCPUs (Intel Xeon), summing to 14 min.", "UppASD, classical Heisenberg Monte Carlo temperature scan with the model's ground state (3 spins and 21 couplings per cell, supercells of some thousands of spins): 25 s on 16 vCPUs (AMD EPYC).", "Together these used 3.8 vCPU-hours."]}}